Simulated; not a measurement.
{"formula": "La2Pd6Sb3", "space_group": "P-62m", "property": "optical response and colour of a metal", "method": {"name": "r²SCAN", "program": "dft", "known_error": "In our tests on 21 metals, its reflectance near 633 nm missed the measured one by 4 percentage points in the median, but by 19 to 28 in copper, TiN and AuAl₂, and in an earlier test by 38 in VN."}, "notes": ["The spectrum is that of independent particles, without local fields or spin–orbit coupling. The free electrons' damping isn't calculated, but taken as 0.1 eV. The transitions between bands are smeared by 0.1 eV, and their lifetimes, which would smooth peaks and dips, are left out.", "A reflectance is a flat surface's at normal incidence, and the colour is that of its mirror reflection in daylight. They and ε are means over polarisations. The film is free-standing and has that mean ε, and the sunlight is AM1.5G. The sphere is far smaller than the wavelength, and a value for a range is a mean over photon energy.", "r²SCAN misplaces the f levels of La, so the transitions from or to them are unreliable.", "The lowest plasmon is taken as the first energy at which ε₁ rises through zero with an ε₂ under 2, or under 5 if that zero is sharp. The strongest peak of energy loss can lie far higher. Over 8 eV ε₁ often grazes zero, so the plasmon can be many eV wide, and another zero could have counted. Its energy hasn't been tested against measurement."], "values": {"unscreened_plasma_energy_of_free_electrons_eV": 2.55, "polarisation_of_plasmon_and_onset": "none, as they are those of the mean ε", "lowest_plasmon_eV": 12.24, "interband_onset_eV": null, "reflectance_percent": {"450 nm": 46, "550 nm": 54, "633 nm": 55, "650 nm": 54}, "permittivity_at_633_nm": {"ε1": -0.93, "ε2": 20}, "interband_ε2": {"0.5 eV": 76, "0.75 eV": 36, "1 eV": 32, "1.25 eV": 31, "1.5 eV": 22, "2 eV": 19, "3 eV": 10, "5 eV": 6.3}, "plasmonic_quality_−ε1/ε2_at_633_nm": 0.05, "colour_CIELAB": {"L*": 78, "a*": -1, "b*": 7, "C*": 7}, "sunlight_absorbed_by_an_opaque_piece_percent": 45, "daylight_through_a_10_nm_film_percent": 28, "width_of_hyperbolic_range_eV": 0.0, "absorption_of_a_small_sphere_in_water_um2_per_um3": {"400 to 700 nm": 20, "700 to 1350 nm": 5.6}, "mean_interband_ε2_from_800_to_2500_nm": 36}, "structure": {"cell": {"a": 7.793, "c": 4.557}, "sites": [["La", "2c", "1/3", "2/3", 0], ["Pd", "3f", 0.2018, 0, 0], ["Pd", "3g", 0.7019, 0, 0.5], ["Sb", "3g", 0.3671, 0, 0.5]], "relaxed_in": "r²SCAN", "starting_structure": "a guess, made by putting other elements into a known structure and scaling its cell"}, "ground_state": {"method": "r²SCAN", "program": "dft", "energy_above_hull_meV_per_atom": 76, "magnetic_order": "none"}, "notes_on_the_results": {"notes": ["The free electrons' plasma energy is 2.55 eV (2.5 across c and 2.6 along c). The mean ε₁ first rises through zero at 0.26 eV, but with an ε₂ of 90 that is too damped to count as a plasmon. The lowest zero that is sharp, or has little loss, is the plasmon at 12.24 eV.", "Up to 8 eV, the mean ε₂ of the transitions between bands has a local peak of 81 at 0.4 eV. It is already over 1 at 0.3 eV, the lowest energy that is looked at, so no onset is given. A clear window, in which it stays under 1 just above the plasmon, is looked for only where the plasmon lies under 5 eV.", "At 633 nm, by axis, ε is −2.1 + 19i across c and 1.4 + 21i along c.", "The absorption of a small sphere of it in water has no strong, clear peak between 0.5 and 5 eV, but rises to 63 μm² per μm³ by 5 eV. The sphere's plasmon needs ε₁ near −3.5 and a small ε₂.", "From 4.94 eV to 6.08 eV, ε₁ is negative for one polarisation and positive for another, and that is the widest of several such stretches. But to count as hyperbolic it has to be larger in size than ε₂ in both, and no such range is 0.05 eV wide. Within that stretch it comes nearest at 5.92 eV, where ε is −0.57 + 4.3i across c and 0.67 + 5.3i along c."]}, "run_times": {"this_property": ["r²SCAN single point with independent-particle optics (11 atoms, 360 k-points, 210 bands, k·p interpolation between the k-points): 3.4 min on 4 vCPUs (Intel Xeon)."]}}